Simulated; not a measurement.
{"formula": "Sr2Au7Ga", "space_group": "P-4m2", "property": "Mössbauer parameters", "of": {"nucleus": "197Au"}, "method": {"name": "r²SCAN", "program": "dft", "known_error": "Those of linear gold(I) were 11 to 38% too small, and those of square-planar gold(III) up to 1.9 mm/s off, most of all where the measured one is near zero."}, "notes": ["Spin–orbit coupling is left out, which can move the gradients at and beside Au. In our tests it moved some heavy elements' by next to nothing, and Bi's in Bi₂Se₃ by over half.", "The line was fitted to shifts from −1.47 to +2.45 mm/s, so one outside that range may be further off."], "caution": "Some of these results are doubtful; see the notes after them.", "values": {"sites": {"Au1": {"isomer_shift_mm_per_s": null, "quadrupole_splitting_mm_per_s": 0.92, "Vzz_1e21_V_per_m2": 8.68, "asymmetry": 0, "Vzz_axis": "along c"}, "Au2": {"isomer_shift_mm_per_s": null, "quadrupole_splitting_mm_per_s": 0.92, "Vzz_1e21_V_per_m2": 8.68, "asymmetry": 0, "Vzz_axis": "along c"}, "Au3": {"isomer_shift_mm_per_s": null, "quadrupole_splitting_mm_per_s": 0.08, "Vzz_1e21_V_per_m2": 0.8, "asymmetry": 0, "Vzz_axis": "along c"}, "Au4": {"isomer_shift_mm_per_s": null, "quadrupole_splitting_mm_per_s": -2.59, "Vzz_1e21_V_per_m2": -24.3, "asymmetry": 0.14, "Vzz_axis": "along c (towards a neighbouring Au)"}, "Au5": {"isomer_shift_mm_per_s": null, "quadrupole_splitting_mm_per_s": -2.97, "Vzz_1e21_V_per_m2": -28.0, "asymmetry": 0.01, "Vzz_axis": "along c (towards a neighbouring Au)"}}}, "structure": {"cell": {"a": 4.226, "c": 12.554}, "sites": [["Sr", "2g", 0, 0.5, 0.2464], ["Au", "1a", 0, 0, 0], ["Au", "1b", 0.5, 0.5, 0], ["Au", "1c", 0.5, 0.5, 0.5], ["Au", "2g", 0, 0.5, 0.639], ["Au", "2g", 0, 0.5, 0.8526], ["Ga", "1d", 0, 0, 0.5]], "relaxed_in": "r²SCAN", "starting_structure": "a calculated one from the Alexandria database"}, "ground_state": {"method": "r²SCAN", "program": "dft", "energy_above_hull_meV_per_atom": 73, "magnetic_order": "none"}, "notes_on_the_results": {"notes": ["The parameters are for atoms at rest. Velocities are for the γ ray of 77.3 keV. The splitting has the sign of eQVzz, for the ground level's tabulated quadrupole moment Q of +547 mb (Stone, IAEA, INDC(NDS)-0833, 2021). A site's number counts its element's sites in the structure's order.", "At Au1 the isomer shift comes out as +1.35 mm/s.", "At Au2 the isomer shift comes out as +1.19 mm/s.", "At Au3 the isomer shift comes out as +2.31 mm/s.", "At Au3, a coarser mesh of k-points changes the quadrupole splitting by 0.01 mm/s.", "At Au4 the isomer shift comes out as +3.87 mm/s.", "At Au5 the isomer shift comes out as +3.99 mm/s.", "By Löwdin's projections in the DFT code, Au1's d orbitals hold 9.77 electrons, and dxy + dx²−y² − (dxz + dyz)/2 − dz² is 0.00, with z along the axis of Vzz; Au4's d orbitals hold 9.68 electrons, and dxy + dx²−y² − (dxz + dyz)/2 − dz² is +0.02, with z along the axis of Vzz; Au5's d orbitals hold 9.72 electrons, and dxy + dx²−y² − (dxz + dyz)/2 − dz² is +0.02, with z along the axis of Vzz. These counts move charge from anions to cations, so they compare only between sites with like neighbours, and to about 0.03 electron. A positive imbalance makes Vzz more positive, but uneven p orbitals, which aren't counted, often outweigh it.", "The isomer shift is against a source in Pt, from the density at the nucleus by a straight line that is fitted to the measured shifts of 12 sites. It misses those by nearly a fifth of their range, so the shift isn't given as a value."]}, "run_times": {"this_property": ["r²SCAN single point with electric field gradients (10 atoms, 1,800 k-points): 2.7 min on 4 vCPUs (Intel Xeon).", "r²SCAN single point with electric field gradients on a coarser k-mesh as a check (10 atoms, 864 k-points): 2.0 min on 4 vCPUs (Intel Xeon).", "r²SCAN single point (10 atoms, 392 k-points): 94 s on 4 vCPUs (Intel Xeon).", "Together these used 25 vCPU-minutes."]}}